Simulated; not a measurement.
{"formula": "La2NbIr3Ge4", "space_group": "P-4m2", "property": "electric field gradients and quadrupole couplings", "method": {"name": "r²SCAN", "program": "dft", "known_error": "These runs use's own PAW data, which differ from the ground state's."}, "notes": ["The gradients are for atoms at rest. Vzz is the tensor's principal value of largest size. A coupling is the size of eQVzz/h, for the isotope's tabulated quadrupole moment Q (Stone, IAEA, INDC(NDS)-0833, 2021). A site's number counts its element's sites in the structure's order.", "Spin–orbit coupling is left out, which can move the gradients at and beside Ir. In our tests it moved some heavy elements' by next to nothing, and Bi's in Bi₂Se₃ by over half."], "caution": "Some of these results are doubtful; see the notes after them.", "structure": {"cell": {"a": 4.251, "c": 10.71}, "sites": [["La", "2g", 0, 0.5, 0.2611], ["Nb", "1a", 0, 0, 0], ["Ir", "1b", 0.5, 0.5, 0], ["Ir", "2g", 0, 0.5, 0.6212], ["Ge", "1c", 0.5, 0.5, 0.5], ["Ge", "1d", 0, 0, 0.5], ["Ge", "2g", 0, 0.5, 0.8552]], "relaxed_in": "r²SCAN", "starting_structure": "a calculated one from the Alexandria database"}, "values": {"sites": {"La": {"Vzz_1e21_V_per_m2": 3.58, "asymmetry": 0.22, "isotope": "139La", "quadrupole_coupling_size_MHz": 17.9, "highest_NQR_line_MHz": 3.81}, "Nb": {"Vzz_1e21_V_per_m2": 3.31, "asymmetry": 0.0, "isotope": "93Nb", "quadrupole_coupling_size_MHz": 25.6, "highest_NQR_line_MHz": 4.27}, "Ir1": {"Vzz_1e21_V_per_m2": 17.4, "asymmetry": 0.0, "Vzz_axis": "along c", "isotope": "191Ir", "quadrupole_coupling_size_MHz": 343, "highest_NQR_line_MHz": 171}, "Ir2": {"Vzz_1e21_V_per_m2": -11.1, "asymmetry": 0.06, "Vzz_axis": "along c (towards a neighbouring Ge)", "isotope": "191Ir", "quadrupole_coupling_size_MHz": 219, "highest_NQR_line_MHz": 109}, "Ge1": {"Vzz_1e21_V_per_m2": -5.72, "asymmetry": 0.0, "isotope": "73Ge", "quadrupole_coupling_size_MHz": 27.1, "highest_NQR_line_MHz": 4.52}, "Ge2": {"Vzz_1e21_V_per_m2": -5.85, "asymmetry": 0.0, "isotope": "73Ge", "quadrupole_coupling_size_MHz": 27.7, "highest_NQR_line_MHz": 4.62}, "Ge3": {"Vzz_1e21_V_per_m2": 6.96, "asymmetry": 0.43, "isotope": "73Ge", "quadrupole_coupling_size_MHz": 33.0, "highest_NQR_line_MHz": 5.41}}}, "ground_state": {"method": "r²SCAN", "program": "dft", "energy_above_hull_meV_per_atom": 93, "magnetic_order": "none"}, "notes_on_the_results": {"notes": ["By Löwdin's projections in the DFT code, Ir1's d orbitals hold 8.00 electrons, and dxy + dx²−y² − (dxz + dyz)/2 − dz² is −0.02, with z along the axis of Vzz; Ir2's d orbitals hold 8.12 electrons, and dxy + dx²−y² − (dxz + dyz)/2 − dz² is −0.05, with z along the axis of Vzz. These counts move charge from anions to cations, so they compare only between sites with like neighbours, and to about 0.03 electron. A positive imbalance makes Vzz more positive, but uneven p orbitals, which aren't counted, often outweigh it.", "The gradient at Ir1 and Ir2 is less sure than the known error says.", "At La, Nb, Ge1, Ge2 and Ge3, a coarser mesh of k-points may change the gradient by up to a quarter, or by 0.04 × 10²¹ V/m² where it is small."]}, "run_times": {"this_property": ["r²SCAN single point with electric field gradients (10 atoms, 1,960 k-points): 3.5 min on 4 vCPUs (Intel Xeon).", "r²SCAN single point with electric field gradients on a coarser k-mesh as a check (10 atoms, 968 k-points): 49 s on 4 vCPUs (Intel Xeon).", "r²SCAN single point (10 atoms, 432 k-points): 39 s on 4 vCPUs (AMD EPYC).", "Together these used 20 vCPU-minutes."]}}